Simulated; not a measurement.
{"formula": "Na17Al5O16", "space_group": "Cm", "property": "relaxed structure and formation energy", "method": {"name": "r²SCAN", "program": "dft", "known_error": "On oxides and halides in our tests, it missed measured formation enthalpies by 0.07 eV per atom and volumes by 1% on average. Its competing phases and elements may have used any of our builds. Put on one zero, their energies agreed within 0.13 meV per atom in nine of ten, but about one magnetic run in fifty ended in another state."}, "notes": ["A learned potential took the relaxation's first steps, and DFT finished it. No distortion of lower symmetry was looked for, except any that an order of spins or orbitals brings, so the crystal may be unstable against one.", "The hull is built from a list of measured and predicted phases of these elements, in the same method. Most of those were relaxed by a learned potential and then loosely by DFT, which in a few left the potential's cell as it was.", "A label such as Na1 counts that element's sites, in the structure's order.", "The formation energy is relative to bcc Na, fcc Al and O₂ molecules.", "Our list of phases has no other structure of this formula, so none was compared.", "The gap in r²SCAN is typically 20 to 30% too narrow, by our tests."], "values": {"formation_energy_eV_per_atom": -2.174, "energy_above_hull_meV_per_atom": 0, "cohesive_energy_eV_per_atom": 4.32, "band_gap_eV": 3.17, "gap_is_direct": false, "least_direct_gap_eV": 3.25, "density_g_per_cm3": 2.58, "volume_Å3_per_atom": 13.25, "magnetic_order": "none", "dimensions_of_bonding": 3, "is_polar": true, "nearest_neighbours_Å": {"Al–O": 1.74, "Na–O": 2.21}, "neighbours": {"Na1 and Na2": "4 O at 2.32 to 2.64 Å [NaO₄, with angles of 70 to 134°]", "Na3": "4 O (3 at 2.25 to 2.45 and 1 at 2.86 Å) and 1 Al at 2.83 Å [NaO₄, with angles of 68 to 138°; 2 more O at 3.10 to 3.13 Å]", "Na4, Na5, Na8 and Na9": "5 O at 2.26 to 2.75 Å", "Na6": "5 O (4 at 2.29 to 2.56 and 1 at 3.04 Å), 3 Na (1 at 2.87, 1 at 2.92 and 1 at 3.02 Å) and 2 Al at 2.93 and 3.02 Å [1 more O at 3.34 Å]", "Na7": "4 O at 2.21 to 2.39 Å [NaO₄, with angles of 75 to 132°]", "Al1, Al2 and Al3": "4 O at 1.74 to 1.80 Å [AlO₄ tetrahedron, angles 106 to 115°]", "O1, O2, O3, O4, O5 and O7": "1 Al at 1.74 to 1.76 Å and 5 Na at 2.21 to 2.67 Å", "O6": "1 Al at 1.76 Å and 6 Na (4 at 2.26 to 2.39 and 2 at 2.75 to 3.04 Å)", "O8": "2 Al at 1.78 Å (174° apart) and 4 Na (2 at 2.40, 1 at 2.46 and 1 at 2.64 Å)", "O9": "2 Al at 1.77 and 1.80 Å (160° apart) and 4 Na (1 at 2.32, 2 at 2.43 and 1 at 2.86 Å)"}, "shortest_distances_of_other_pairs_Å": {"Al–Al": 3.51}, "lowest_mixture_of_other_formulas": [{"formula": "Na8Al2O7", "space_group": "P2_1/c", "share_of_atoms": 0.716, "formation_energy_eV_per_atom": -2.096, "structure_is_by_analogy": true}, {"formula": "Na7Al3O8", "space_group": "P-1", "share_of_atoms": 0.284, "formation_energy_eV_per_atom": -2.373, "structure_is_from": "the Materials Project"}], "energy_above_that_mixture_meV_per_atom": 0}, "structure": {"cell": {"a": 5.938, "b": 32.829, "c": 5.947, "beta": 119.69}, "sites": [["Na", "2a", 0, 0, 0], ["Na", "4b", 0.0003, 0.0886, 0.2969], ["Na", "4b", 0.0041, 0.1762, 0.0231], ["Na", "4b", 0.035, 0.454, 0.4115], ["Na", "4b", 0.0352, 0.3622, 0.4347], ["Na", "4b", 0.0595, 0.2704, 0.4362], ["Na", "4b", 0.4478, 0.2245, 0.8621], ["Na", "4b", 0.4634, 0.0458, 0.8764], ["Na", "4b", 0.4625, 0.1369, 0.903], ["Al", "2a", 0.9991, 0, 0.4843], ["Al", "4b", 0.4985, 0.4098, 0.8148], ["Al", "4b", 0.4982, 0.3197, 0.4958], ["O", "2a", 0.2853, 0, 0.47], ["O", "2a", 0.7143, 0, 0.1852], ["O", "4b", 0.0059, 0.2165, 0.7182], ["O", "4b", 0.2108, 0.3143, 0.1977], ["O", "4b", 0.2139, 0.4069, 0.8313], ["O", "4b", 0.2803, 0.1855, 0.4718], ["O", "4b", 0.2831, 0.093, 0.1139], ["O", "4b", 0.4987, 0.4566, 0.6628], ["O", "4b", 0.4994, 0.3702, 0.6134]], "relaxed_in": "r²SCAN", "before_relaxation": {"source": "a calculated one from the Materials Project", "space_group": "Cm", "cell": {"a": 5.927, "b": 32.765, "c": 5.938, "beta": 119.66}, "sites": [["Na", "2a", 0, 0, 0], ["Na", "4b", 0.0001, 0.0885, 0.2961], ["Na", "4b", 0.0045, 0.1762, 0.0242], ["Na", "4b", 0.0354, 0.4539, 0.412], ["Na", "4b", 0.0358, 0.3622, 0.4342], ["Na", "4b", 0.0604, 0.2705, 0.437], ["Na", "4b", 0.4479, 0.2245, 0.8631], ["Na", "4b", 0.4625, 0.0458, 0.8763], ["Na", "4b", 0.4623, 0.1372, 0.9023], ["Al", "2a", 0.9985, 0, 0.4835], ["Al", "4b", 0.4985, 0.4098, 0.8144], ["Al", "4b", 0.4989, 0.3197, 0.4963], ["O", "2a", 0.2849, 0, 0.4687], ["O", "2a", 0.713, 0, 0.1844], ["O", "4b", 0.0066, 0.2165, 0.7196], ["O", "4b", 0.2114, 0.3142, 0.198], ["O", "4b", 0.2132, 0.4069, 0.8308], ["O", "4b", 0.2821, 0.1855, 0.4733], ["O", "4b", 0.2837, 0.093, 0.1136], ["O", "4b", 0.4983, 0.4567, 0.6624], ["O", "4b", 0.4993, 0.3703, 0.6124]]}}, "notes_on_the_results": {"notes": ["Through its 4 to 5 O, each Na shares a face with 0 to 1 Na, edges with 0 to 4 Na and 1 to 2 Al, and corners with 10 to 16 Na (Na–O–Na 79 to 179°) and 1 to 2 Al. Through their 4 O, Al1 and Al2 each share edges with 6 Na, and corners with 6 Na and 2 Al (Al–O–Al 160 to 174°). Through its 4 O, Al3 shares edges with 7 Na, and corners with 6 Na and 1 Al (Al–O–Al 160°).", "The relaxed crystal is itself among the listed phases, one from the Materials Project, and the Materials Project or the COD lists a sample in its space group.", "No moments survive from a start with parallel spins.", "The band gap is indirect, from the zone-boundary point k = (0.5, 0.5, 0) to Γ. The least direct gap lies at Γ. Here k is in the reciprocal axes of the conventional cell."]}, "run_times": {"relaxation_and_ground_state": ["The learned potential PET-MAD, first guess at the structure, which DFT may not use (38 atoms): 19 s on 4 vCPUs (Intel Xeon).", "r²SCAN single point, 2 runs (38 atoms): 40 s (20 k-points, spin-polarised) and 47 s (120 k-points) on 16 vCPUs (AMD EPYC).", "r²SCAN relaxation (38 atoms, 20 k-points, 5 steps): 26 s on 16 vCPUs (AMD EPYC).", "r²SCAN single point with band energies, 2 runs (38 atoms, 20 k-points): 16 s (bands at 13 k-points) and 38 s (bands at 62 k-points) on 16 vCPUs (AMD EPYC).", "Together these used 46 vCPU-minutes."]}}